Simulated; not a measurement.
{"material": "Zr₂Ag on Si(111)", "family": "metallic compounds on silicon and germanium", "design": {"semiconductor": "Si", "face": "(111)", "contact": "Zr2Ag"}, "name": "Zr₂Ag on Si(111)", "semiconductor": "Si", "semiconductor_face": "(111)", "contact": "Zr2Ag", "contact_structure": "relaxed from COD 1509570", "contact_space_group": "I4/mmm", "spin": "none, so any magnetic order is left out", "terminating_element": null, "segregated_element": null, "method": "Periodic cells of alternating semiconductor and contact, each with two interfaces and its own orientation of the contact, which takes the strain. The learned potential PET-MAD chose each cell's endings and arrangement. Our DFT code then relaxed all but the semiconductor's middle in r²SCAN (PAW, 480 eV). A barrier joins r²SCAN's Fermi level to the bulk's HSE06 band edges through the electrostatic potential in that middle, with spin–orbit coupling in the valence edge. It and the interface energy are means of the cell's two interfaces. The interface energy is against the bulk semiconductor and the strained contact, whose strain energy is the learned potential's, at the chemical potentials given, which are in the middle of any range that is left free, and against the pure element for any added atoms. That with no reservoir has each cell at the potentials that favour it least, of those that the two crystals allow. A relaxation has settled once its forces are under 0.12 eV/Å and the next step promises under 0.03 eV, or once they are under 0.35 eV/Å and two steps have gained under 0.03 eV.", "check_against_measurements": {"summary": "This method failed its comparison with measurements on such contacts. Against published barriers of 12 compound contacts on Si and Ge, half of them sputtered nitrides and most with one reading, it was 0.30 eV off (root mean square). The difference between two contacts was 0.36 eV off, which is worse than the 0.26 eV of predicting none, and had the right sign in only 7 of 18 pairs that differ by 0.2 eV or more. Three of the nitrides, including the worst miss, had an amorphous layer at the interface, which the calculation lacks, but it fails without them too. SiGe and interface energies are unchecked. So these values are this method's, and aren't known to be a real contact's.", "properties": {}}, "notes": ["every interface is clean and at 0 K; the search lets the outer 3 to 4 Å of each crystal mix, which for a reactive metal can take up most or all of the contact, as that may be only 11 Å thick", "the search is short and can miss the lowest arrangement, and the barriers have no image lowering or band bending", "the k-mesh is shifted to leave out the zone's centre, so states at a band's very edge aren't sampled; a negative barrier means that the Fermi level lies in the band, and its size is rough", "VASP supplied the band edges' small steps from the k-mesh to the true extrema, and the spin–orbit shift"], "caution": "Some of these results are doubtful; see the notes after them.", "electron_barrier_eV": 0.24, "hole_barrier_eV": 0.87, "hse06_band_gap_eV": 1.12, "interface_energy_J_per_m2": -1.53, "interface_energy_with_no_reservoir_J_per_m2": -1.41, "values_are": "means over the cells", "cells_without_a_result": 0, "barrier_standard_error_eV": 0.1, "barrier_standard_error_is": "from the 0.14 eV by which such a contact's cells usually scatter", "chemical_potentials_against_the_elements_eV": {"Si": 0.0, "Zr": -0.08, "Ag": -0.16}, "cells": [{"contact_face": "(001)", "contact_strains_percent": [3.3, 2.2], "area_angstrom2": 89.7, "formula": "Ag16Si113Zr50", "electron_barrier_eV": 0.26, "hole_barrier_eV": 0.85, "interface_energy_J_per_m2": -1.51, "rough_electron_barriers_at_the_semiconductors_upper_and_lower_faces_from_the_field_in_its_middle_eV": [0.1, 0.43], "depth_of_the_deepest_atom_whose_bonding_differs_from_the_bulks_angstrom": 4.0, "k_mesh": [4, 2, 1], "largest_force_eV_per_angstrom": 0.089, "relaxation_settled": true, "thickest_mixed_layer_angstrom": 3.3, "contact_atoms": 66, "contact_atoms_over_3.6_angstrom_from_the_semiconductors": 26, "structure_from_the_learned_potential": {"lattice_angstrom": [[0.0, 6.662, 0.0], [-13.463, -3.331, 0.0], [-1.987, 2.015, 40.093]], "species": ["Zr", "Zr", "Zr", "Zr", "Zr", "Zr", "Zr", "Zr", "Si", "Si", "Si", "Si", "Si", "Si", "Si", "Si", "Zr", "Zr", "Zr", "Zr", "Zr", "Zr", "Zr", "Zr", "Si", "Si", "Si", "Si", "Si", "Si", "Si", "Si", "Si", "Si", "Si", "Si", "Si", "Si", "Si", "Si", "Si", "Si", "Si", "Si", "Si", "Si", "Si", "Si", "Si", "Si", "Si", "Si", "Si", "Si", "Si", "Si", "Si", "Si", "Si", "Si", "Si", "Si", "Si", "Si", "Si", "Si", "Si", "Si", "Si", "Si", "Si", "Si", "Si", "Si", "Si", "Si", "Si", "Si", "Si", "Si", "Si", "Si", "Si", "Si", "Si", "Si", "Si", "Si", "Si", "Si", "Si", "Si", "Si", "Si", "Si", "Si", "Si", "Si", "Si", "Si", "Si", "Si", "Si", "Si", "Si", "Si", "Si", "Si", "Si", "Si", "Si", "Si", "Si", "Si", "Si", "Si", "Si", "Si", "Si", "Si", "Si", "Si", "Zr", "Zr", "Si", "Zr", "Zr", "Zr", "Zr", "Zr", "Si", "Zr", "Zr", "Zr", "Si", "Si", "Si", "Si", "Si", "Zr", "Zr", "Zr", "Zr", "Zr", "Zr", "Zr", "Zr", "Ag", "Ag", "Ag", "Ag", "Ag", "Ag", "Ag", "Ag", "Zr", "Zr", "Zr", "Zr", "Zr", "Zr", "Zr", "Zr", "Zr", "Zr", "Zr", "Zr", "Zr", "Zr", "Zr", "Zr", "Ag", "Ag", "Ag", "Ag", "Ag", "Ag", "Ag", "Ag"], "cartesian_positions_angstrom": [[-11.532, 1.308, -17.039], [-7.881, -1.205, -16.938], [-1.71, 2.124, -16.938], [-8.578, 2.084, -16.939], [-1.013, 5.41, -16.947], [-4.281, 4.454, -16.245], [-5.314, 1.128, -16.236], [-11.529, -2.149, -16.131], [-2.844, -0.028, -15.558], [-6.751, 3.308, -15.55], [-9.758, -0.071, -15.46], [-13.3, -0.074, -15.46], [-3.335, 2.295, -14.733], [-10.255, 2.363, -14.801], [-6.256, -1.038, -14.73], [-12.804, 2.362, -14.801], [-1.839, 4.455, -14.029], [-7.756, 1.121, -14.027], [-8.738, 4.451, -14.044], [-0.86, 1.117, -14.042], [-11.528, 0.246, -13.408], [-5.414, 3.358, -13.244], [-4.175, 0.029, -13.246], [-11.53, 3.796, -12.821], [-9.61, -1.092, -11.545], [-1.983, 5.663, -11.53], [-7.611, 2.335, -11.531], [-13.449, -1.086, -11.549], [-5.795, -1.16, -11.402], [-3.8, 2.171, -11.396], [-11.533, 1.972, -11.101], [-1.902, 3.382, -10.719], [-7.692, 0.052, -10.724], [-0.024, 6.654, -10.644], [-9.575, 3.32, -10.64], [-3.883, -0.034, -10.49], [-5.71, 3.299, -10.489], [-11.527, -0.22, -10.486], [-7.707, 0.024, -8.323], [-1.898, 3.355, -8.319], [-13.459, -3.315, -8.271], [-9.606, 3.35, -8.268], [-3.84, 0.012, -8.175], [-5.765, 3.343, -8.174], [-11.53, -0.045, -8.162], [-0.0, 4.454, -7.476], [-9.601, 1.126, -7.475], [-1.902, 1.146, -7.471], [-7.702, 4.479, -7.47], [-3.812, 4.437, -7.458], [-5.794, 1.105, -7.458], [-11.534, -2.262, -7.442], [-7.693, 4.442, -5.104], [-3.846, 4.442, -5.104], [-5.77, 1.11, -5.104], [0.0, 4.442, -5.104], [-1.923, 1.11, -5.104], [-9.616, 1.11, -5.104], [-11.539, -2.221, -5.104], [-5.77, -1.11, -4.318], [-1.923, 5.552, -4.318], [-3.846, 2.221, -4.318], [-11.539, 2.221, -4.318], [0.0, 2.221, -4.318], [-7.693, 2.221, -4.318], [-9.616, -1.11, -4.318], [-5.77, -1.11, -1.963], [-1.923, 5.552, -1.963], [-3.846, 2.221, -1.963], [-11.539, 2.221, -1.963], [0.0, 2.221, -1.963], [-7.693, 2.221, -1.963], [-9.616, -1.11, -1.963], [-3.846, 0.0, -1.178], [0.0, 6.662, -1.178], [-1.923, 3.331, -1.178], [-9.616, 3.331, -1.178], [-11.539, 0.0, -1.178], [-5.77, 3.331, -1.178], [-7.693, 0.0, -1.178], [-3.846, 0.0, 1.178], [0.0, 6.662, 1.178], [-1.923, 3.331, 1.178], [-9.616, 3.331, 1.178], [-11.539, 0.0, 1.178], [-5.77, 3.331, 1.178], [-7.693, 0.0, 1.178], [-1.923, 1.11, 1.963], [-11.539, -2.221, 1.963], [0.0, 4.442, 1.963], [-7.693, 4.442, 1.963], [-9.616, 1.11, 1.963], [-3.846, 4.442, 1.963], [-5.77, 1.11, 1.963], [-1.923, 1.11, 4.318], [-11.539, -2.221, 4.318], [0.0, 4.442, 4.318], [-7.693, 4.442, 4.318], [-9.616, 1.11, 4.318], [-3.846, 4.442, 4.318], [-5.77, 1.11, 4.318], [0.0, 2.221, 5.104], [-9.616, -1.11, 5.104], [-11.539, 2.221, 5.104], [-5.77, -1.11, 5.104], [-7.693, 2.221, 5.104], [-1.923, 5.552, 5.104], [-3.846, 2.221, 5.104], [-3.691, 2.197, 7.416], [-13.237, -1.189, 7.414], [-1.794, 5.419, 7.462], [-11.669, 2.176, 7.432], [-9.568, -1.027, 7.446], [-5.843, -1.018, 7.502], [-7.875, 2.33, 7.472], [-3.674, -0.008, 8.072], [-1.67, 3.181, 8.243], [-9.898, 3.424, 8.218], [-13.47, 3.31, 8.376], [-11.434, 0.037, 8.41], [-7.68, 0.095, 8.484], [-6.655, 3.783, 8.967], [-4.031, 4.26, 9.116], [-4.999, 1.478, 9.891], [-2.395, 2.217, 10.423], [-8.556, 2.1, 10.084], [-13.189, -1.18, 10.217], [-9.57, -1.187, 10.272], [-1.89, 6.207, 10.503], [-11.698, 2.147, 10.394], [-4.848, -0.924, 11.146], [-6.726, 3.841, 11.785], [-6.977, 0.473, 11.989], [-3.426, 3.826, 12.2], [-0.248, 4.248, 11.998], [-9.841, 0.792, 12.149], [-9.774, 3.554, 12.172], [-13.288, -3.134, 12.176], [-3.638, 0.66, 12.448], [-11.693, -1.054, 13.131], [-1.396, 2.046, 13.342], [-8.628, -1.167, 13.771], [-11.697, 2.135, 13.791], [-1.695, 5.601, 13.851], [-5.205, -1.174, 13.987], [-8.396, 2.194, 14.016], [-5.208, 2.198, 14.013], [-10.236, 3.939, 15.665], [0.096, 0.617, 15.559], [-3.306, 0.603, 15.632], [-6.915, 0.405, 15.77], [-10.211, 0.426, 15.7], [0.048, 3.735, 15.564], [-3.19, 3.705, 15.449], [-6.892, 3.957, 15.806], [-11.818, 2.191, 17.506], [-1.686, 5.518, 17.428], [-5.002, -1.146, 17.48], [-8.512, -1.178, 17.575], [-11.823, -1.163, 17.546], [-1.699, 2.177, 17.447], [-5.12, 2.178, 17.427], [-8.546, 2.193, 17.559], [-10.187, 3.854, 19.653], [-0.07, 0.54, 19.539], [-3.387, 0.553, 19.536], [-6.795, 0.532, 19.5], [-10.105, 0.431, 19.582], [-0.07, 3.887, 19.4], [-3.445, 3.761, 19.488], [-6.699, 3.854, 19.512], [-8.192, -1.306, 21.641], [-12.042, -0.934, 21.369], [-1.563, 2.411, 21.367], [-5.346, 2.015, 21.675], [-8.375, 2.294, 21.258], [-11.817, 2.007, 21.23], [-1.809, 5.37, 21.203], [-5.102, -1.007, 21.24]]}, "structure_relaxed_in_r2scan": {"lattice_angstrom": [[0.0, 6.662, 0.0], [-13.463, -3.331, 0.0], [-1.986, 2.006, 40.118]], "species": ["Zr", "Zr", "Zr", "Zr", "Zr", "Zr", "Zr", "Zr", "Si", "Si", "Si", "Si", "Si", "Si", "Si", "Si", "Zr", "Zr", "Zr", "Zr", "Zr", "Zr", "Zr", "Zr", "Si", "Si", "Si", "Si", "Si", "Si", "Si", "Si", "Si", "Si", "Si", "Si", "Si", "Si", "Si", "Si", "Si", "Si", "Si", "Si", "Si", "Si", "Si", "Si", "Si", "Si", "Si", "Si", "Si", "Si", "Si", "Si", "Si", "Si", "Si", "Si", "Si", "Si", "Si", "Si", "Si", "Si", "Si", "Si", "Si", "Si", "Si", "Si", "Si", "Si", "Si", "Si", "Si", "Si", "Si", "Si", "Si", "Si", "Si", "Si", "Si", "Si", "Si", "Si", "Si", "Si", "Si", "Si", "Si", "Si", "Si", "Si", "Si", "Si", "Si", "Si", "Si", "Si", "Si", "Si", "Si", "Si", "Si", "Si", "Si", "Si", "Si", "Si", "Si", "Si", "Si", "Si", "Si", "Si", "Si", "Si", "Si", "Si", "Zr", "Zr", "Si", "Zr", "Zr", "Zr", "Zr", "Zr", "Si", "Zr", "Zr", "Zr", "Si", "Si", "Si", "Si", "Si", "Zr", "Zr", "Zr", "Zr", "Zr", "Zr", "Zr", "Zr", "Ag", "Ag", "Ag", "Ag", "Ag", "Ag", "Ag", "Ag", "Zr", "Zr", "Zr", "Zr", "Zr", "Zr", "Zr", "Zr", "Zr", "Zr", "Zr", "Zr", "Zr", "Zr", "Zr", "Zr", "Ag", "Ag", "Ag", "Ag", "Ag", "Ag", "Ag", "Ag"], "cartesian_positions_angstrom": [[-11.544, 1.391, -17.087], [-7.935, -1.19, -16.978], [-1.672, 2.134, -16.969], [-8.502, 2.044, -17.023], [-1.101, 5.364, -17.03], [-4.258, 4.493, -16.237], [-5.346, 1.156, -16.233], [-11.531, -2.124, -16.113], [-2.843, 0.032, -15.561], [-6.754, 3.37, -15.57], [-9.769, -0.018, -15.494], [-13.305, -0.024, -15.487], [-3.318, 2.315, -14.754], [-10.233, 2.359, -14.876], [-6.29, -1.014, -14.756], [-12.84, 2.358, -14.87], [-1.846, 4.51, -14.083], [-7.767, 1.184, -14.094], [-8.805, 4.495, -14.121], [-0.802, 1.161, -14.115], [-11.534, 0.305, -13.456], [-5.416, 3.384, -13.27], [-4.189, 0.048, -13.269], [-11.531, 3.798, -12.891], [-9.562, -1.098, -11.598], [-2.005, 5.615, -11.529], [-7.599, 2.283, -11.533], [-13.5, -1.099, -11.595], [-5.748, -1.164, -11.349], [-3.857, 2.168, -11.349], [-11.533, 1.984, -11.113], [-1.94, 3.354, -10.673], [-7.662, 0.024, -10.672], [-0.04, 6.633, -10.656], [-9.563, 3.303, -10.658], [-3.86, -0.033, -10.459], [-5.744, 3.297, -10.46], [-11.53, -0.251, -10.545], [-7.705, 0.009, -8.29], [-1.903, 3.34, -8.29], [-13.46, -3.322, -8.283], [-9.611, 3.341, -8.284], [-3.835, 0.013, -8.148], [-5.775, 3.344, -8.148], [-11.535, -0.052, -8.203], [0.003, 4.446, -7.48], [-9.611, 1.115, -7.48], [-1.895, 1.13, -7.457], [-7.714, 4.461, -7.456], [-3.817, 4.433, -7.45], [-5.792, 1.102, -7.449], [-11.536, -2.263, -7.448], [-7.693, 4.442, -5.104], [-3.846, 4.442, -5.104], [-5.77, 1.11, -5.104], [0.0, 4.442, -5.104], [-1.923, 1.11, -5.104], [-9.616, 1.11, -5.104], [-11.539, -2.221, -5.104], [-5.77, -1.11, -4.318], [-1.923, 5.552, -4.318], [-3.846, 2.221, -4.318], [-11.539, 2.221, -4.318], [0.0, 2.221, -4.318], [-7.693, 2.221, -4.318], [-9.616, -1.11, -4.318], [-5.77, -1.11, -1.963], [-1.923, 5.552, -1.963], [-3.846, 2.221, -1.963], [-11.539, 2.221, -1.963], [0.0, 2.221, -1.963], [-7.693, 2.221, -1.963], [-9.616, -1.11, -1.963], [-3.846, 0.0, -1.178], [0.0, 6.662, -1.178], [-1.923, 3.331, -1.178], [-9.616, 3.331, -1.178], [-11.539, 0.0, -1.178], [-5.77, 3.331, -1.178], [-7.693, 0.0, -1.178], [-3.846, 0.0, 1.178], [0.0, 6.662, 1.178], [-1.923, 3.331, 1.178], [-9.616, 3.331, 1.178], [-11.539, 0.0, 1.178], [-5.77, 3.331, 1.178], [-7.693, 0.0, 1.178], [-1.923, 1.11, 1.963], [-11.539, -2.221, 1.963], [0.0, 4.442, 1.963], [-7.693, 4.442, 1.963], [-9.616, 1.11, 1.963], [-3.846, 4.442, 1.963], [-5.77, 1.11, 1.963], [-1.923, 1.11, 4.318], [-11.539, -2.221, 4.318], [0.0, 4.442, 4.318], [-7.693, 4.442, 4.318], [-9.616, 1.11, 4.318], [-3.846, 4.442, 4.318], [-5.77, 1.11, 4.318], [0.0, 2.221, 5.104], [-9.616, -1.11, 5.104], [-11.539, 2.221, 5.104], [-5.77, -1.11, 5.104], [-7.693, 2.221, 5.104], [-1.923, 5.552, 5.104], [-3.846, 2.221, 5.104], [-3.707, 2.198, 7.418], [-13.231, -1.168, 7.409], [-1.811, 5.432, 7.452], [-11.673, 2.204, 7.421], [-9.556, -0.998, 7.44], [-5.846, -1.066, 7.502], [-7.874, 2.302, 7.457], [-3.704, -0.004, 8.089], [-1.688, 3.17, 8.21], [-9.894, 3.445, 8.226], [-13.476, 3.328, 8.386], [-11.434, 0.043, 8.402], [-7.666, 0.057, 8.514], [-6.566, 3.708, 8.966], [-3.973, 4.27, 9.174], [-4.915, 1.504, 9.99], [-2.349, 2.226, 10.416], [-8.538, 2.124, 10.048], [-13.148, -1.163, 10.213], [-9.68, -1.177, 10.275], [-1.841, 6.205, 10.536], [-11.685, 2.182, 10.32], [-4.805, -0.912, 11.2], [-6.743, 3.85, 11.765], [-7.107, 0.385, 11.811], [-3.404, 3.806, 12.246], [-0.206, 4.293, 12.011], [-9.882, 0.874, 12.1], [-9.779, 3.522, 12.132], [-13.203, -3.154, 12.152], [-3.543, 0.67, 12.522], [-11.68, -0.993, 13.052], [-1.289, 2.046, 13.328], [-8.67, -1.156, 13.683], [-11.637, 2.18, 13.862], [-1.633, 5.628, 13.855], [-5.262, -1.141, 13.964], [-8.375, 2.179, 13.999], [-5.263, 2.195, 13.967], [-10.228, 3.996, 15.68], [0.104, 0.641, 15.628], [-3.272, 0.636, 15.542], [-6.992, 0.382, 15.797], [-10.209, 0.401, 15.725], [0.093, 3.723, 15.606], [-3.199, 3.704, 15.363], [-6.925, 3.964, 15.805], [-11.796, 2.202, 17.559], [-1.707, 5.519, 17.417], [-5.001, -1.146, 17.44], [-8.522, -1.175, 17.632], [-11.806, -1.152, 17.597], [-1.752, 2.192, 17.419], [-5.106, 2.188, 17.391], [-8.556, 2.191, 17.598], [-10.18, 3.88, 19.725], [-0.102, 0.549, 19.54], [-3.404, 0.576, 19.54], [-6.755, 0.528, 19.509], [-10.091, 0.457, 19.663], [-0.102, 3.836, 19.407], [-3.458, 3.791, 19.498], [-6.694, 3.84, 19.518], [-8.133, -1.295, 21.631], [-12.07, -0.907, 21.408], [-1.559, 2.456, 21.444], [-5.385, 2.035, 21.676], [-8.341, 2.282, 21.268], [-11.907, 2.013, 21.21], [-1.78, 5.378, 21.184], [-5.13, -1.029, 21.258]]}}, {"contact_face": "(001)", "contact_strains_percent": [6.0, -2.5], "area_angstrom2": 76.9, "formula": "Ag14Si98Zr42", "electron_barrier_eV": 0.22, "hole_barrier_eV": 0.89, "interface_energy_J_per_m2": -1.55, "rough_electron_barriers_at_the_semiconductors_upper_and_lower_faces_from_the_field_in_its_middle_eV": [0.15, 0.3], "k_mesh": [4, 4, 1], "largest_force_eV_per_angstrom": 0.058, "relaxation_settled": true, "thickest_mixed_layer_angstrom": 3.5, "contact_atoms": 56, "contact_atoms_over_3.6_angstrom_from_the_semiconductors": 21, "structure_from_the_learned_potential": {"lattice_angstrom": [[-7.693, 0.0, 0.0], [1.923, -9.993, 0.0], [-0.614, -1.464, 40.191]], "species": ["Zr", "Zr", "Zr", "Zr", "Zr", "Zr", "Zr", "Si", "Si", "Si", "Si", "Zr", "Zr", "Si", "Zr", "Si", "Zr", "Zr", "Zr", "Si", "Si", "Zr", "Si", "Si", "Si", "Si", "Si", "Si", "Si", "Si", "Si", "Si", "Si", "Si", "Si", "Si", "Si", "Si", "Si", "Si", "Si", "Si", "Si", "Si", "Si", "Si", "Si", "Si", "Si", "Si", "Si", "Si", "Si", "Si", "Si", "Si", "Si", "Si", "Si", "Si", "Si", "Si", "Si", "Si", "Si", "Si", "Si", "Si", "Si", "Si", "Si", "Si", "Si", "Si", "Si", "Si", "Si", "Si", "Si", "Si", "Si", "Si", "Si", "Si", "Si", "Si", "Si", "Si", "Si", "Si", "Si", "Si", "Si", "Si", "Si", "Si", "Si", "Si", "Si", "Si", "Si", "Si", "Si", "Si", "Si", "Si", "Zr", "Zr", "Zr", "Zr", "Zr", "Zr", "Zr", "Si", "Si", "Si", "Si", "Si", "Si", "Zr", "Zr", "Zr", "Zr", "Zr", "Zr", "Zr", "Ag", "Ag", "Ag", "Ag", "Ag", "Ag", "Ag", "Zr", "Zr", "Zr", "Zr", "Zr", "Zr", "Zr", "Zr", "Zr", "Zr", "Zr", "Zr", "Zr", "Zr", "Ag", "Ag", "Ag", "Ag", "Ag", "Ag", "Ag"], "cartesian_positions_angstrom": [[-1.293, -5.002, -14.302], [-3.477, -2.12, -14.138], [-6.141, -3.638, -14.179], [0.141, -7.574, -13.646], [-4.633, -6.393, -13.442], [-2.527, -9.012, -13.345], [-7.28, 0.461, -13.192], [-2.088, -0.269, -12.917], [-3.118, -4.236, -12.69], [-5.564, -1.509, -12.504], [0.487, -5.236, -12.22], [-0.68, -2.589, -12.123], [-2.033, -6.21, -11.226], [-0.879, -8.629, -11.164], [-5.126, -3.979, -11.078], [-0.737, -0.056, -10.647], [-6.218, -7.165, -10.622], [-3.49, -1.235, -10.668], [-3.736, -9.038, -10.331], [-2.478, -3.694, -10.323], [-6.423, -1.725, -10.25], [0.001, -4.314, -9.468], [-3.85, -6.654, -8.6], [-0.097, -6.735, -8.365], [-7.718, 0.049, -8.317], [-1.91, -9.877, -8.288], [-5.59, -3.266, -8.291], [-1.987, -3.263, -8.045], [-5.76, -5.586, -7.571], [-3.857, -8.801, -7.483], [-1.993, -5.57, -7.491], [0.068, -2.175, -7.47], [0.009, -8.852, -7.428], [-3.846, -2.049, -7.389], [0.0, -2.221, -5.104], [0.0, -8.883, -5.104], [-3.846, -2.221, -5.104], [-3.846, -8.883, -5.104], [-5.77, -5.552, -5.104], [-1.923, -5.552, -5.104], [-5.77, -1.11, -4.318], [-5.77, -7.773, -4.318], [-1.923, -1.11, -4.318], [-1.923, -7.773, -4.318], [-3.846, -4.442, -4.318], [0.0, -4.442, -4.318], [-5.77, -1.11, -1.963], [-5.77, -7.773, -1.963], [-1.923, -1.11, -1.963], [-1.923, -7.773, -1.963], [-3.846, -4.442, -1.963], [0.0, -4.442, -1.963], [-3.846, 0.0, -1.178], [-3.846, -6.662, -1.178], [0.0, 0.0, -1.178], [0.0, -6.662, -1.178], [-1.923, -3.331, -1.178], [-5.77, -3.331, -1.178], [-3.846, 0.0, 1.178], [-3.846, -6.662, 1.178], [0.0, 0.0, 1.178], [0.0, -6.662, 1.178], [-1.923, -3.331, 1.178], [-5.77, -3.331, 1.178], [0.0, -8.883, 1.963], [-1.923, -5.552, 1.963], [-3.846, -8.883, 1.963], [-5.77, -5.552, 1.963], [0.0, -2.221, 1.963], [-3.846, -2.221, 1.963], [0.0, -8.883, 4.318], [-1.923, -5.552, 4.318], [-3.846, -8.883, 4.318], [-5.77, -5.552, 4.318], [0.0, -2.221, 4.318], [-3.846, -2.221, 4.318], [-5.77, -7.773, 5.104], [0.0, -4.442, 5.104], [-1.923, -7.773, 5.104], [-3.846, -4.442, 5.104], [-5.77, -1.11, 5.104], [-1.923, -1.11, 5.104], [-5.781, -1.131, 7.451], [-1.92, -1.118, 7.459], [0.021, -4.453, 7.461], [-5.792, -7.775, 7.46], [-3.841, -4.44, 7.47], [-1.959, -7.745, 7.483], [-1.94, -9.99, 8.167], [-7.688, -0.004, 8.212], [-1.897, -3.346, 8.227], [-5.758, -3.343, 8.261], [-0.011, -6.664, 8.264], [-3.907, -6.644, 8.282], [-1.947, -9.986, 10.476], [-7.658, -0.009, 10.55], [-1.832, -3.37, 10.568], [-5.738, -3.339, 10.613], [-0.028, -6.653, 10.621], [-4.015, -6.612, 10.644], [0.011, -8.962, 11.336], [-3.719, -2.198, 11.379], [-2.007, -5.608, 11.452], [0.047, -2.184, 11.476], [-3.87, -8.855, 11.5], [-5.967, -5.451, 11.772], [-1.947, -9.987, 13.199], [-5.503, -2.824, 13.296], [-0.37, -7.162, 13.322], [-1.814, -3.503, 13.351], [-3.899, -6.556, 13.385], [-7.68, -0.01, 13.409], [-6.684, -5.039, 14.859], [-3.844, -4.114, 15.056], [-5.703, -7.724, 15.076], [-5.618, -0.89, 15.127], [-0.077, -2.326, 15.115], [-1.906, -5.925, 15.16], [-0.158, -9.107, 15.18], [-2.929, -1.54, 15.854], [-2.82, -8.505, 15.922], [-7.686, 0.0, 16.74], [-4.357, -6.032, 16.805], [-1.397, -3.987, 16.834], [-5.776, -3.022, 16.825], [0.068, -6.995, 16.869], [-2.143, -6.504, 18.651], [-5.046, -7.938, 18.754], [-5.178, -0.599, 18.315], [-3.631, -3.574, 18.644], [-0.596, -9.423, 18.31], [-0.679, -2.058, 18.711], [-6.688, -5.008, 18.672], [0.293, -7.219, 20.496], [-2.716, -8.638, 20.498], [-3.029, -1.418, 20.448], [-1.343, -4.338, 20.463], [-7.688, -0.026, 20.538], [-6.033, -2.781, 20.442], [-4.382, -5.666, 20.512], [-1.976, -6.388, 22.558], [-5.007, -7.893, 22.447], [-5.327, -0.827, 22.608], [-3.699, -3.576, 22.566], [-0.457, -9.317, 22.571], [-0.737, -2.146, 22.503], [-6.719, -4.902, 22.566], [-4.418, -5.953, 24.362], [0.527, -7.292, 24.273], [-7.719, 0.09, 24.377], [-6.457, -2.474, 24.743], [-2.918, -8.69, 24.427], [-2.897, -1.321, 24.606], [-1.387, -3.81, 24.778]]}, "structure_relaxed_in_r2scan": {"lattice_angstrom": [[-7.693, 0.0, 0.0], [1.923, -9.993, 0.0], [-0.584, -1.466, 40.197]], "species": ["Zr", "Zr", "Zr", "Zr", "Zr", "Zr", "Zr", "Si", "Si", "Si", "Si", "Zr", "Zr", "Si", "Zr", "Si", "Zr", "Zr", "Zr", "Si", "Si", "Zr", "Si", "Si", "Si", "Si", "Si", "Si", "Si", "Si", "Si", "Si", "Si", "Si", "Si", "Si", "Si", "Si", "Si", "Si", "Si", "Si", "Si", "Si", "Si", "Si", "Si", "Si", "Si", "Si", "Si", "Si", "Si", "Si", "Si", "Si", "Si", "Si", "Si", "Si", "Si", "Si", "Si", "Si", "Si", "Si", "Si", "Si", "Si", "Si", "Si", "Si", "Si", "Si", "Si", "Si", "Si", "Si", "Si", "Si", "Si", "Si", "Si", "Si", "Si", "Si", "Si", "Si", "Si", "Si", "Si", "Si", "Si", "Si", "Si", "Si", "Si", "Si", "Si", "Si", "Si", "Si", "Si", "Si", "Si", "Si", "Zr", "Zr", "Zr", "Zr", "Zr", "Zr", "Zr", "Si", "Si", "Si", "Si", "Si", "Si", "Zr", "Zr", "Zr", "Zr", "Zr", "Zr", "Zr", "Ag", "Ag", "Ag", "Ag", "Ag", "Ag", "Ag", "Zr", "Zr", "Zr", "Zr", "Zr", "Zr", "Zr", "Zr", "Zr", "Zr", "Zr", "Zr", "Zr", "Zr", "Ag", "Ag", "Ag", "Ag", "Ag", "Ag", "Ag"], "cartesian_positions_angstrom": [[-1.254, -4.968, -14.317], [-3.493, -2.183, -14.099], [-6.141, -3.624, -14.181], [0.095, -7.589, -13.641], [-4.689, -6.407, -13.447], [-2.569, -8.981, -13.311], [-7.314, 0.443, -13.229], [-2.12, -0.29, -12.946], [-3.116, -4.315, -12.689], [-5.583, -1.53, -12.49], [0.47, -5.21, -12.207], [-0.669, -2.565, -12.082], [-2.014, -6.21, -11.182], [-0.909, -8.627, -11.167], [-5.1, -4.002, -11.068], [-0.782, -0.073, -10.684], [-6.223, -7.193, -10.666], [-3.501, -1.222, -10.699], [-3.772, -9.083, -10.324], [-2.479, -3.682, -10.32], [-6.397, -1.754, -10.217], [0.003, -4.31, -9.456], [-3.838, -6.675, -8.642], [-0.072, -6.724, -8.349], [-7.71, 0.04, -8.346], [-1.902, -9.899, -8.303], [-5.587, -3.278, -8.265], [-1.985, -3.291, -8.023], [-5.734, -5.61, -7.579], [-3.845, -8.813, -7.477], [-2.005, -5.594, -7.479], [0.073, -2.163, -7.466], [0.014, -8.859, -7.435], [-3.83, -2.064, -7.387], [0.0, -2.221, -5.104], [0.0, -8.883, -5.104], [-3.846, -2.221, -5.104], [-3.846, -8.883, -5.104], [-5.77, -5.552, -5.104], [-1.923, -5.552, -5.104], [-5.77, -1.11, -4.318], [-5.77, -7.773, -4.318], [-1.923, -1.11, -4.318], [-1.923, -7.773, -4.318], [-3.846, -4.442, -4.318], [0.0, -4.442, -4.318], [-5.77, -1.11, -1.963], [-5.77, -7.773, -1.963], [-1.923, -1.11, -1.963], [-1.923, -7.773, -1.963], [-3.846, -4.442, -1.963], [0.0, -4.442, -1.963], [-3.846, 0.0, -1.178], [-3.846, -6.662, -1.178], [0.0, 0.0, -1.178], [0.0, -6.662, -1.178], [-1.923, -3.331, -1.178], [-5.77, -3.331, -1.178], [-3.846, 0.0, 1.178], [-3.846, -6.662, 1.178], [0.0, 0.0, 1.178], [0.0, -6.662, 1.178], [-1.923, -3.331, 1.178], [-5.77, -3.331, 1.178], [0.0, -8.883, 1.963], [-1.923, -5.552, 1.963], [-3.846, -8.883, 1.963], [-5.77, -5.552, 1.963], [0.0, -2.221, 1.963], [-3.846, -2.221, 1.963], [0.0, -8.883, 4.318], [-1.923, -5.552, 4.318], [-3.846, -8.883, 4.318], [-5.77, -5.552, 4.318], [0.0, -2.221, 4.318], [-3.846, -2.221, 4.318], [-5.77, -7.773, 5.104], [0.0, -4.442, 5.104], [-1.923, -7.773, 5.104], [-3.846, -4.442, 5.104], [-5.77, -1.11, 5.104], [-1.923, -1.11, 5.104], [-5.784, -1.13, 7.452], [-1.925, -1.12, 7.46], [0.015, -4.457, 7.458], [-5.788, -7.777, 7.454], [-3.846, -4.45, 7.466], [-1.954, -7.752, 7.484], [-1.945, -9.993, 8.184], [-7.694, -0.003, 8.218], [-1.906, -3.353, 8.224], [-5.762, -3.346, 8.259], [-0.004, -6.667, 8.263], [-3.902, -6.654, 8.289], [-1.937, -9.976, 10.49], [-7.656, 0.022, 10.546], [-1.835, -3.357, 10.554], [-5.725, -3.344, 10.604], [-0.006, -6.632, 10.611], [-4.018, -6.614, 10.637], [0.003, -8.943, 11.375], [-3.71, -2.18, 11.421], [-1.999, -5.606, 11.464], [0.046, -2.17, 11.459], [-3.854, -8.846, 11.521], [-5.983, -5.427, 11.841], [-1.924, -9.984, 13.23], [-5.534, -2.838, 13.286], [-0.368, -7.099, 13.332], [-1.772, -3.461, 13.339], [-3.882, -6.593, 13.378], [-7.714, -0.037, 13.416], [-6.653, -5.021, 14.871], [-3.802, -4.109, 15.031], [-5.752, -7.73, 15.048], [-5.598, -0.883, 15.131], [-0.039, -2.265, 15.122], [-1.951, -5.88, 15.147], [-0.14, -9.095, 15.191], [-2.859, -1.573, 15.894], [-2.819, -8.461, 15.956], [-7.658, 0.028, 16.75], [-4.408, -6.033, 16.778], [-1.309, -4.003, 16.851], [-5.73, -3.023, 16.822], [0.047, -6.945, 16.862], [-2.182, -6.494, 18.622], [-5.077, -7.896, 18.787], [-5.184, -0.567, 18.358], [-3.593, -3.623, 18.604], [-0.538, -9.425, 18.37], [-0.696, -2.018, 18.686], [-6.593, -5.032, 18.671], [0.273, -7.17, 20.5], [-2.713, -8.617, 20.481], [-3.02, -1.46, 20.458], [-1.328, -4.316, 20.481], [-7.699, -0.026, 20.538], [-6.021, -2.809, 20.45], [-4.346, -5.655, 20.553], [-1.967, -6.383, 22.601], [-4.995, -7.875, 22.438], [-5.339, -0.819, 22.598], [-3.691, -3.596, 22.633], [-0.483, -9.302, 22.572], [-0.742, -2.156, 22.559], [-6.722, -4.905, 22.612], [-4.408, -6.057, 24.426], [0.581, -7.328, 24.312], [-7.696, 0.081, 24.359], [-6.373, -2.458, 24.733], [-2.936, -8.695, 24.47], [-2.988, -1.299, 24.596], [-1.355, -3.704, 24.91]]}}], "notes_on_the_results": {"notes": ["at electron barriers under 0.11 eV the Fermi level is inside r²SCAN's own conduction band, whose electrons may hold the barrier up", "in all of its cells the two crystals have mixed, so the interface isn't abrupt: the barrier there is that of the mixed layer found, and not of the contact's own crystal and face, and the interface energy includes the heat of that reaction, as far as this thin cell and short search let it go", "the search could add or remove atoms at the chemical potentials given, as if from a reservoir, and the interface energy includes what that gained; had the two crystals been their only source, with pure elements left over, the same cells would give −1.41 J/m², or less if those elements reacted in turn"]}, "run_times": ["structure search with the learned potential PET-MAD, 5 runs (121 to 179 atoms): 537 to 860 s each on 16 vCPUs (AMD EPYC).", "r²SCAN relaxation in our DFT code, 2 runs (154 to 179 atoms): 140 to 238 s each on 16 vCPUs (AMD EPYC).", "r²SCAN single point in our DFT code (179 atoms): 754 s on 16 vCPUs (AMD EPYC).", "r²SCAN single point in our DFT code (154 atoms): 154 s on 16 vCPUs (AMD EPYC)."]}